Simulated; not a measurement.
{"formula": "NiAl2O4", "space_group": "Cm", "property": "electric field gradients and quadrupole couplings", "method": {"name": "r²SCAN+U (U = 2.4 eV on Ni)", "program": "our DFT code", "known_error": "In our tests on 74 crystals, none a known magnet or with a U, 83 quadrupole couplings lay typically 10% from the measured ones, but small ones can be far off, and in four salts with nearly degenerate d orbitals Fe's Mössbauer splittings were mostly 1.6 to 3 times too large."}, "notes": ["The gradients are for atoms at rest. Vzz is the tensor's principal value of largest size. A coupling is the size of eQVzz/h, for the isotope's tabulated quadrupole moment Q (Stone, IAEA, INDC(NDS)-0833, 2021). A site's number counts its element's sites in the structure's order.", "The gradients are those of the magnetic state, whose order, uneven filling of the orbitals or slight distortion can give a site a gradient or an asymmetry that the structure's symmetry forbids. Where it makes a site's atoms differ, the largest is given. An NQR line leaves out the hyperfine field of that order, which would split it.", "The remaining notes are on the crystal's structure and ground state.", "In our tests on oxides of divalent Mn or Ni, the gap in r²SCAN with a U was mostly too narrow, by up to 1.8 eV.", "r²SCAN+U can choose the wrong magnetic order, or give one to a crystal that really has none."], "caution": "Some of these results are doubtful; see the notes after them.", "structure": {"cell": {"a": 9.864, "b": 5.725, "c": 23.351, "beta": 98.43}, "sites": [["Ni", "2a", 0, 0, 0], ["Ni", "2a", 0.0091, 0, 0.5004], ["Ni", "2a", 0.0842, 0, 0.2251], ["Ni", "2a", 0.1995, 0, 0.0996], ["Ni", "2a", 0.2073, 0, 0.6002], ["Ni", "2a", 0.4053, 0, 0.7001], ["Ni", "2a", 0.6034, 0, 0.8], ["Ni", "2a", 0.6102, 0, 0.3007], ["Ni", "2a", 0.8017, 0, 0.8997], ["Ni", "2a", 0.8107, 0, 0.4], ["Al", "2a", 0.1408, 0, 0.3733], ["Al", "2a", 0.2731, 0, 0.8263], ["Al", "2a", 0.3303, 0, 0.9734], ["Al", "2a", 0.4084, 0, 0.2025], ["Al", "2a", 0.4812, 0, 0.4278], ["Al", "2a", 0.5372, 0, 0.5736], ["Al", "2a", 0.6691, 0, 0.025], ["Al", "2a", 0.7359, 0, 0.1762], ["Al", "2a", 0.877, 0, 0.6267], ["Al", "2a", 0.9334, 0, 0.7733], ["Al", "4b", 0.0515, 0.2499, 0.8996], ["Al", "4b", 0.1552, 0.25, 0.7], ["Al", "4b", 0.2589, 0.2502, 0.5002], ["Al", "4b", 0.3626, 0.2484, 0.3009], ["Al", "4b", 0.4504, 0.2521, 0.0993], ["O", "2a", 0.0351, 0, 0.1404], ["O", "2a", 0.0598, 0, 0.6541], ["O", "2a", 0.1474, 0, 0.9464], ["O", "2a", 0.1681, 0, 0.4525], ["O", "2a", 0.2459, 0, 0.7478], ["O", "2a", 0.281, 0, 0.2545], ["O", "2a", 0.3544, 0, 0.5466], ["O", "2a", 0.3601, 0, 0.0528], ["O", "2a", 0.4542, 0, 0.3502], ["O", "2a", 0.4557, 0, 0.8537], ["O", "2a", 0.5455, 0, 0.1496], ["O", "2a", 0.5646, 0, 0.6525], ["O", "2a", 0.6418, 0, 0.9467], ["O", "2a", 0.6643, 0, 0.4545], ["O", "2a", 0.7507, 0, 0.7465], ["O", "2a", 0.7692, 0, 0.2535], ["O", "2a", 0.8499, 0, 0.5482], ["O", "2a", 0.8491, 0, 0.0532], ["O", "2a", 0.9587, 0, 0.3453], ["O", "2a", 0.9611, 0, 0.8523], ["O", "4b", 0.0144, 0.2471, 0.7469], ["O", "4b", 0.091, 0.2548, 0.0527], ["O", "4b", 0.1181, 0.253, 0.5472], ["O", "4b", 0.1927, 0.2468, 0.8533], ["O", "4b", 0.2209, 0.2468, 0.3468], ["O", "4b", 0.2964, 0.2531, 0.6536], ["O", "4b", 0.3146, 0.239, 0.1509], ["O", "4b", 0.4, 0.2478, 0.4539], ["O", "4b", 0.4108, 0.2473, 0.9468], ["O", "4b", 0.4923, 0.2301, 0.2508]], "relaxed_in": "r²SCAN+U (U = 2.4 eV on Ni)", "starting_structure": "a calculated one from the Materials Project"}, "values": {"sites": {"Ni1": {"Vzz_1e21_V_per_m2": 2.47, "asymmetry": 0.08, "isotope": "61Ni", "quadrupole_coupling_size_MHz": 9.66, "highest_NQR_line_MHz": 4.83}, "Ni2": {"Vzz_1e21_V_per_m2": 2.29, "asymmetry": 0.07, "isotope": "61Ni", "quadrupole_coupling_size_MHz": 8.96, "highest_NQR_line_MHz": 4.48}, "Ni3": {"Vzz_1e21_V_per_m2": -6.14, "asymmetry": 0.04, "isotope": "61Ni", "quadrupole_coupling_size_MHz": 24.0, "highest_NQR_line_MHz": 12.0}, "Ni4": {"Vzz_1e21_V_per_m2": -0.95, "asymmetry": 0.07, "isotope": "61Ni", "quadrupole_coupling_size_MHz": 3.72, "highest_NQR_line_MHz": 1.86}, "Ni5": {"Vzz_1e21_V_per_m2": 2.15, "asymmetry": 0.08, "isotope": "61Ni", "quadrupole_coupling_size_MHz": 8.43, "highest_NQR_line_MHz": 4.22}, "Ni6": {"Vzz_1e21_V_per_m2": 2.17, "asymmetry": 0.08, "isotope": "61Ni", "quadrupole_coupling_size_MHz": 8.49, "highest_NQR_line_MHz": 4.25}, "Ni7": {"Vzz_1e21_V_per_m2": 2.14, "asymmetry": 0.08, "isotope": "61Ni", "quadrupole_coupling_size_MHz": 8.4, "highest_NQR_line_MHz": 4.2}, "Ni8": {"Vzz_1e21_V_per_m2": 2.57, "asymmetry": 0.01, "isotope": "61Ni", "quadrupole_coupling_size_MHz": 10.0, "highest_NQR_line_MHz": 5.02}, "Ni9": {"Vzz_1e21_V_per_m2": 1.95, "asymmetry": 0.09, "isotope": "61Ni", "quadrupole_coupling_size_MHz": 7.65, "highest_NQR_line_MHz": 3.83}, "Ni10": {"Vzz_1e21_V_per_m2": 2.69, "asymmetry": 0.09, "isotope": "61Ni", "quadrupole_coupling_size_MHz": 10.5, "highest_NQR_line_MHz": 5.27}, "Al1": {"Vzz_1e21_V_per_m2": 0.54, "asymmetry": 0.01, "Vzz_axis": "at 87° to its shortest bond (to O)", "isotope": "27Al", "quadrupole_coupling_size_MHz": 1.9, "highest_NQR_line_MHz": 0.571}, "Al2": {"Vzz_1e21_V_per_m2": 0.4, "asymmetry": 0.89, "Vzz_axis": "at 86° to its shortest bond (to O)", "isotope": "27Al", "quadrupole_coupling_size_MHz": 1.41, "highest_NQR_line_MHz": 0.38}, "Al3": {"Vzz_1e21_V_per_m2": 0.55, "asymmetry": 0.2, "Vzz_axis": "at 82° to its shortest bond (to O)", "isotope": "27Al", "quadrupole_coupling_size_MHz": 1.94, "highest_NQR_line_MHz": 0.577}, "Al4": {"Vzz_1e21_V_per_m2": 0.64, "asymmetry": 0.96, "Vzz_axis": "at 73° to its shortest bond (to O)", "isotope": "27Al", "quadrupole_coupling_size_MHz": 2.26, "highest_NQR_line_MHz": 0.601}, "Al5": {"Vzz_1e21_V_per_m2": -0.52, "asymmetry": 0.46, "Vzz_axis": "at 57° to its shortest bond (to O)", "isotope": "27Al", "quadrupole_coupling_size_MHz": 1.83, "highest_NQR_line_MHz": 0.529}, "Al6": {"Vzz_1e21_V_per_m2": 0.51, "asymmetry": 0.42, "Vzz_axis": "at 87° to its shortest bond (to O)", "isotope": "27Al", "quadrupole_coupling_size_MHz": 1.8, "highest_NQR_line_MHz": 0.524}, "Al7": {"Vzz_1e21_V_per_m2": 0.31, "asymmetry": 0.93, "Vzz_axis": "at 90° to its shortest bond (to O)", "isotope": "27Al", "quadrupole_coupling_size_MHz": 1.11, "highest_NQR_line_MHz": 0.298}, "Al8": {"Vzz_1e21_V_per_m2": 0.86, "asymmetry": 0.64, "Vzz_axis": "at 83° to its shortest bond (to O)", "isotope": "27Al", "quadrupole_coupling_size_MHz": 3.05, "highest_NQR_line_MHz": 0.855}, "Al9": {"Vzz_1e21_V_per_m2": -0.4, "asymmetry": 0.97, "isotope": "27Al", "quadrupole_coupling_size_MHz": 1.41, "highest_NQR_line_MHz": 0.375}, "Al10": {"Vzz_1e21_V_per_m2": 0.55, "asymmetry": 0.36, "Vzz_axis": "at 85° to its shortest bond (to O)", "isotope": "27Al", "quadrupole_coupling_size_MHz": 1.95, "highest_NQR_line_MHz": 0.57}, "Al11": {"Vzz_1e21_V_per_m2": -1.46, "asymmetry": 0.19, "Vzz_axis": "at 15° to its shortest bond (to O)", "isotope": "27Al", "quadrupole_coupling_size_MHz": 5.17, "highest_NQR_line_MHz": 1.54}, "Al12": {"Vzz_1e21_V_per_m2": -1.51, "asymmetry": 0.05, "Vzz_axis": "at 14° to its shortest bond (to O)", "isotope": "27Al", "quadrupole_coupling_size_MHz": 5.35, "highest_NQR_line_MHz": 1.6}, "Al13": {"Vzz_1e21_V_per_m2": -1.53, "asymmetry": 0.08, "Vzz_axis": "at 14° to its shortest bond (to O)", "isotope": "27Al", "quadrupole_coupling_size_MHz": 5.41, "highest_NQR_line_MHz": 1.62}, "Al14": {"Vzz_1e21_V_per_m2": -1.72, "asymmetry": 0.82, "Vzz_axis": "towards a neighbouring O", "isotope": "27Al", "quadrupole_coupling_size_MHz": 6.08, "highest_NQR_line_MHz": 1.66}, "Al15": {"Vzz_1e21_V_per_m2": 1.81, "asymmetry": 0.51, "Vzz_axis": "towards a neighbouring O", "isotope": "27Al", "quadrupole_coupling_size_MHz": 6.41, "highest_NQR_line_MHz": 1.84}, "O1": {"Vzz_1e21_V_per_m2": 2.2, "asymmetry": 0.49, "isotope": "17O", "quadrupole_coupling_size_MHz": 1.36, "highest_NQR_line_MHz": 0.391}, "O2": {"Vzz_1e21_V_per_m2": 3.83, "asymmetry": 0.55, "isotope": "17O", "quadrupole_coupling_size_MHz": 2.37, "highest_NQR_line_MHz": 0.676}, "O3": {"Vzz_1e21_V_per_m2": 3.93, "asymmetry": 0.47, "isotope": "17O", "quadrupole_coupling_size_MHz": 2.44, "highest_NQR_line_MHz": 0.702}, "O4": {"Vzz_1e21_V_per_m2": 3.84, "asymmetry": 0.5, "isotope": "17O", "quadrupole_coupling_size_MHz": 2.38, "highest_NQR_line_MHz": 0.683}, "O5": {"Vzz_1e21_V_per_m2": 3.75, "asymmetry": 0.52, "isotope": "17O", "quadrupole_coupling_size_MHz": 2.32, "highest_NQR_line_MHz": 0.664}, "O6": {"Vzz_1e21_V_per_m2": 1.49, "asymmetry": 0.4, "isotope": "17O", "quadrupole_coupling_size_MHz": 0.923, "highest_NQR_line_MHz": 0.269}, "O7": {"Vzz_1e21_V_per_m2": 3.87, "asymmetry": 0.48, "isotope": "17O", "quadrupole_coupling_size_MHz": 2.39, "highest_NQR_line_MHz": 0.69}, "O8": {"Vzz_1e21_V_per_m2": 3.87, "asymmetry": 0.55, "isotope": "17O", "quadrupole_coupling_size_MHz": 2.39, "highest_NQR_line_MHz": 0.682}, "O9": {"Vzz_1e21_V_per_m2": 3.26, "asymmetry": 0.6, "isotope": "17O", "quadrupole_coupling_size_MHz": 2.02, "highest_NQR_line_MHz": 0.571}, "O10": {"Vzz_1e21_V_per_m2": 3.77, "asymmetry": 0.56, "isotope": "17O", "quadrupole_coupling_size_MHz": 2.33, "highest_NQR_line_MHz": 0.663}, "O11": {"Vzz_1e21_V_per_m2": 4.51, "asymmetry": 0.15, "isotope": "17O", "quadrupole_coupling_size_MHz": 2.79, "highest_NQR_line_MHz": 0.834}, "O12": {"Vzz_1e21_V_per_m2": 3.74, "asymmetry": 0.52, "isotope": "17O", "quadrupole_coupling_size_MHz": 2.32, "highest_NQR_line_MHz": 0.663}, "O13": {"Vzz_1e21_V_per_m2": 3.47, "asymmetry": 0.56, "isotope": "17O", "quadrupole_coupling_size_MHz": 2.14, "highest_NQR_line_MHz": 0.61}, "O14": {"Vzz_1e21_V_per_m2": 3.68, "asymmetry": 0.55, "isotope": "17O", "quadrupole_coupling_size_MHz": 2.28, "highest_NQR_line_MHz": 0.648}, "O15": {"Vzz_1e21_V_per_m2": 3.86, "asymmetry": 0.5, "isotope": "17O", "quadrupole_coupling_size_MHz": 2.39, "highest_NQR_line_MHz": 0.686}, "O16": {"Vzz_1e21_V_per_m2": 3.8, "asymmetry": 0.38, "isotope": "17O", "quadrupole_coupling_size_MHz": 2.35, "highest_NQR_line_MHz": 0.687}, "O17": {"Vzz_1e21_V_per_m2": 3.74, "asymmetry": 0.52, "isotope": "17O", "quadrupole_coupling_size_MHz": 2.31, "highest_NQR_line_MHz": 0.662}, "O18": {"Vzz_1e21_V_per_m2": 2.99, "asymmetry": 0.61, "isotope": "17O", "quadrupole_coupling_size_MHz": 1.85, "highest_NQR_line_MHz": 0.523}, "O19": {"Vzz_1e21_V_per_m2": 3.51, "asymmetry": 0.48, "isotope": "17O", "quadrupole_coupling_size_MHz": 2.17, "highest_NQR_line_MHz": 0.626}, "O20": {"Vzz_1e21_V_per_m2": 3.77, "asymmetry": 0.52, "isotope": "17O", "quadrupole_coupling_size_MHz": 2.33, "highest_NQR_line_MHz": 0.667}, "O21": {"Vzz_1e21_V_per_m2": 3.82, "asymmetry": 0.3, "isotope": "17O", "quadrupole_coupling_size_MHz": 2.37, "highest_NQR_line_MHz": 0.698}, "O22": {"Vzz_1e21_V_per_m2": 3.19, "asymmetry": 0.33, "isotope": "17O", "quadrupole_coupling_size_MHz": 1.98, "highest_NQR_line_MHz": 0.581}, "O23": {"Vzz_1e21_V_per_m2": 3.84, "asymmetry": 0.29, "isotope": "17O", "quadrupole_coupling_size_MHz": 2.38, "highest_NQR_line_MHz": 0.701}, "O24": {"Vzz_1e21_V_per_m2": 3.76, "asymmetry": 0.33, "isotope": "17O", "quadrupole_coupling_size_MHz": 2.33, "highest_NQR_line_MHz": 0.684}, "O25": {"Vzz_1e21_V_per_m2": 3.58, "asymmetry": 0.27, "isotope": "17O", "quadrupole_coupling_size_MHz": 2.22, "highest_NQR_line_MHz": 0.656}, "O26": {"Vzz_1e21_V_per_m2": 3.8, "asymmetry": 0.31, "isotope": "17O", "quadrupole_coupling_size_MHz": 2.35, "highest_NQR_line_MHz": 0.692}, "O27": {"Vzz_1e21_V_per_m2": 4.04, "asymmetry": 0.3, "isotope": "17O", "quadrupole_coupling_size_MHz": 2.5, "highest_NQR_line_MHz": 0.738}, "O28": {"Vzz_1e21_V_per_m2": 3.62, "asymmetry": 0.32, "isotope": "17O", "quadrupole_coupling_size_MHz": 2.24, "highest_NQR_line_MHz": 0.658}, "O29": {"Vzz_1e21_V_per_m2": 3.83, "asymmetry": 0.29, "isotope": "17O", "quadrupole_coupling_size_MHz": 2.37, "highest_NQR_line_MHz": 0.7}, "O30": {"Vzz_1e21_V_per_m2": 3.15, "asymmetry": 0.37, "isotope": "17O", "quadrupole_coupling_size_MHz": 1.95, "highest_NQR_line_MHz": 0.57}}}, "ground_state": {"method": "r²SCAN+U", "program": "our DFT code", "energy_above_hull_meV_per_atom": 25, "magnetic_order": "antiferromagnetic"}, "notes_on_the_results": {"notes": ["By Löwdin's projections, Al13's p orbital along the axis of Vzz holds 0.44 electrons, and the two across it 0.43 each on average; Al14's p orbital along the axis of Vzz holds 0.45 electrons, and the two across it 0.43 each on average; Al15's p orbital along the axis of Vzz holds 0.42 electrons, and the two across it 0.44 each on average. These counts move charge from anions to cations, so they compare only between sites with like neighbours, and to about 0.03 electron. In our tests an imbalance of under 0.2 electron followed the gradient poorly.", "The gradient at Ni1, Ni2, Ni3, Ni4, Ni5, Ni6, Ni7, Ni8, Ni9 and Ni10 is less sure than the known error says. In our repeats of gradients over 0.3 × 10²¹ V/m² that passed our other checks, our DFT code's and VASP's sizes differed by over a quarter at 17 of 48 sites of Ni and 12 of 44 of Ir, against 4% of all others.", "Where the asymmetry is near 1, Vzz's sign and axis say little.", "The remaining notes are on the crystal's structure and ground state.", "The crystal lies 25 meV per atom above another structure of this formula, one from OQMD in space group P4_122.", "The electrons with a U may settle in several states, and this is the lowest that a search found in this cell."]}, "run_times": {"this_property": ["Our DFT code, r²SCAN+U single point with electric field gradients (140 atoms, 32 k-points, spin-polarised): 11 min on 32 vCPUs (AMD EPYC).", "Our DFT code, r²SCAN+U single point (140 atoms, 32 k-points, spin-polarised): 14 min on 32 vCPUs (AMD EPYC).", "Together these used 14 vCPU-hours."]}}